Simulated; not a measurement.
{"material": "amorphous Al₀.₆Mg₀.₄O₁.₃ on Si", "family": "amorphous insulators on silicon, germanium and other cubic channels", "design": {"channel": "Si", "host": "Al", "guest": "Mg", "share": 0.4, "nitrogen": 0}, "what": "one periodic stack of amorphous Al₀.₆Mg₀.₄O₁.₃ and Si(001), with two interfaces", "formula": "Al36Mg24O94Si88", "method": "A stack is periodic, with two abrupt interfaces on Si(001), and has no native oxide, interlayer, hydrogen or fixed charge. The insulator has just enough extra anions to take the electrons of the faces' cut bonds. The insulator was melted and quenched between the faces by the learned potential PET-MAD, with every mass set to 25 u, under restraints that keep the channel whole, its back bonds free of anions, the anions apart and the film unpolarised. Then r²SCAN relaxed it for up to about eight steps at one k-point, with the channel's inner planes held, and lined up the two sides by the potentials at their atoms. The insulator's edges are medians over 6 cells of the glass alone, which PET-MAD quenched and r²SCAN relaxed. They are from PBE0 with 1/ε∞ of exact exchange, in one snapshot of PET-MAD's zero-point and 300 K vibrations. The channel's edges are HSE06's at r²SCAN's lattice, with the valence edge raised as spin–orbit coupling raises r²SCAN's. The code is our DFT code, but for the channel's lattice and spin–orbit shift and the glass's ε∞, which are VASP's.", "check_against_measurements": {"summary": "This method failed its check, against internal photoemission from one group on 12 channels and photoemission from seven groups on silicon. Between channels, a change in the insulator's conduction edge over the channel's valence edge was 0.68 eV off (root mean square), where 0.5 was allowed and predicting no change gives 0.70. A change of insulator was 0.69 eV off for electrons, against 0.64, and 0.87 for holes, against 0.92. Without silica, both were about twice as far off as predicting no change. Against internal photoemission, the conduction edges of insulators other than silica lay 0.5 eV too low on silicon, on average, and 0.5 eV too high on germanium. Barriers for holes were 0.7 eV too high on average, and Al₂O₃'s and HfO₂'s on silicon 0.9 to 2.3 eV too high. Nine of the alloy channels weren't compared, SiGe among them. The channel's gap, which the barrier for electrons subtracts, is unchecked, as are the density, the permittivity and the bonds.", "properties": {}}, "caveats": ["The potential feels no long-range field, and it sets where the ions near the interface end up, and so the interface's dipole. Melting eight pairs again in r²SCAN moved their mean barriers by up to 0.7 eV, and the standard errors leave that out.", "A stack has a gap if r²SCAN gives it over 0.3 eV at its one k-point. The others are averaged in, and the mean is unsound if they are the majority.", "By our own rule, a cell is partly crystallised if its cations' strongest Bragg peak is over half a perfect crystal's. Glassy ones have 0.15 to 0.4 of it, and some lie between.", "The hybrid's gaps of these glasses can miss those of real films by about 2 eV either way. Silica's is 9.9 eV against a measured 8.9 (Afanas'ev and Stesmans, 2000)."], "why_null": "On silicon, melts by this potential put the conduction edges of Al₂O₃, AlN and ZrO₂ 0.9 to 1.7 eV below those from internal photoemission, so such melts' barriers are left null where the cations are mostly Al or mostly Zr.", "against_photoemission": "This very pair wasn't compared. In the check's Al₂O₃ on Si, the insulator's conduction edge over the channel's valence edge is 1.37 eV below the median of 4 series of measurements (whose values span 0.6 eV), and the barrier for holes is 1.87 eV above the median of 6 series of measurements (whose values span 1.0 eV). This design may miss by another amount.", "this_stack": {"electron_barrier_ev": null, "hole_barrier_ev": null, "r2scan_gap_at_one_k_point_ev": 1.16}, "mean_of_all_stacks": {"electron_barrier_ev": null, "hole_barrier_ev": null, "percent_with_a_gap": 90.0}, "partly_crystallised": false, "strongest_bragg_peak_of_the_cations": 0.217, "mean_atom_of_the_channel_faces": {"bonds_to_insulator_anions": 2.0, "bonds_to_insulator_cations": 0.062, "bonds_along_the_face": 0.0, "share_with_under_four_bonds": 0.0}, "largest_force_left_ev_angstrom": 0.113, "quench_ps": 14.1, "structure_from_learned_potential": {"lattice_angstrom": [[10.88, 0.0, 0.0], [0.0, 10.88, 0.0], [0.0, 0.0, 31.413]], "sites_fractional": [["Si", 0.9734, 0.9957, 0.427], ["Si", 0.2901, 0.2788, 0.4401], ["Si", 0.034, 0.5135, 0.4381], ["Si", 0.2305, 0.7308, 0.4298], ["Si", 0.5355, 0.027, 0.4327], ["Si", 0.7376, 0.2454, 0.4322], ["Si", 0.4893, 0.4896, 0.4318], ["Si", 0.7837, 0.772, 0.4382], ["Si", 0.1371, 0.3738, 0.3933], ["Si", 0.3827, 0.1306, 0.3933], ["Si", 0.1228, 0.8789, 0.3896], ["Si", 0.3761, 0.6251, 0.3889], ["Si", 0.6233, 0.3774, 0.3885], ["Si", 0.8691, 0.1345, 0.3856], ["Si", 0.6324, 0.871, 0.3931], ["Si", 0.8827, 0.6206, 0.3951], ["Si", 0.0065, 0.2552, 0.3472], ["Si", 0.2532, 0.0044, 0.3485], ["Si", 0.9989, 0.7487, 0.3473], ["Si", 0.2516, 0.4991, 0.3463], ["Si", 0.5005, 0.2511, 0.3459], ["Si", 0.7475, 0.9994, 0.3458], ["Si", 0.5027, 0.7527, 0.3478], ["Si", 0.7535, 0.504, 0.3483], ["Si", 0.125, 0.125, 0.303], ["Si", 0.375, 0.375, 0.303], ["Si", 0.125, 0.625, 0.303], ["Si", 0.375, 0.875, 0.303], ["Si", 0.625, 0.125, 0.303], ["Si", 0.875, 0.375, 0.303], ["Si", 0.625, 0.625, 0.303], ["Si", 0.875, 0.875, 0.303], ["Si", 0.0, 0.0, 0.2598], ["Si", 0.25, 0.25, 0.2598], ["Si", 0.0, 0.5, 0.2598], ["Si", 0.25, 0.75, 0.2598], ["Si", 0.5, 0.0, 0.2598], ["Si", 0.75, 0.25, 0.2598], ["Si", 0.5, 0.5, 0.2598], ["Si", 0.75, 0.75, 0.2598], ["Si", 0.125, 0.375, 0.2165], ["Si", 0.375, 0.125, 0.2165], ["Si", 0.125, 0.875, 0.2165], ["Si", 0.375, 0.625, 0.2165], ["Si", 0.625, 0.375, 0.2165], ["Si", 0.875, 0.125, 0.2165], ["Si", 0.625, 0.875, 0.2165], ["Si", 0.875, 0.625, 0.2165], ["Si", 0.0, 0.25, 0.1732], ["Si", 0.25, 0.0, 0.1732], ["Si", 0.0, 0.75, 0.1732], ["Si", 0.25, 0.5, 0.1732], ["Si", 0.5, 0.25, 0.1732], ["Si", 0.75, 0.0, 0.1732], ["Si", 0.5, 0.75, 0.1732], ["Si", 0.75, 0.5, 0.1732], ["Si", 0.125, 0.125, 0.1299], ["Si", 0.375, 0.375, 0.1299], ["Si", 0.125, 0.625, 0.1299], ["Si", 0.375, 0.875, 0.1299], ["Si", 0.625, 0.125, 0.1299], ["Si", 0.875, 0.375, 0.1299], ["Si", 0.625, 0.625, 0.1299], ["Si", 0.875, 0.875, 0.1299], ["Si", 0.002, 0.0013, 0.0851], ["Si", 0.253, 0.2456, 0.0866], ["Si", 0.0037, 0.4995, 0.0851], ["Si", 0.2466, 0.75, 0.0856], ["Si", 0.504, 0.9999, 0.0874], ["Si", 0.7501, 0.2464, 0.0873], ["Si", 0.5042, 0.4992, 0.0857], ["Si", 0.7527, 0.7447, 0.0864], ["Si", 0.1297, 0.3685, 0.0427], ["Si", 0.3829, 0.124, 0.0434], ["Si", 0.1273, 0.8775, 0.0398], ["Si", 0.3752, 0.6252, 0.0437], ["Si", 0.6324, 0.37, 0.0426], ["Si", 0.871, 0.1247, 0.0427], ["Si", 0.6273, 0.8723, 0.0455], ["Si", 0.8804, 0.6263, 0.0402], ["Si", 0.9856, 0.2604, 0.0001], ["Si", 0.283, 0.9792, 0.9997], ["Si", 0.9793, 0.7786, 0.9956], ["Si", 0.2761, 0.4767, 0.0014], ["Si", 0.486, 0.2684, 0.9993], ["Si", 0.7639, 0.9772, 0.0009], ["Si", 0.4846, 0.769, 0.0028], ["Si", 0.7841, 0.4668, 0.0007], ["O", 0.1928, 0.4059, 0.5595], ["Al", 0.5051, 0.0655, 0.6829], ["Mg", 0.909, 0.1056, 0.7421], ["O", 0.7123, 0.3919, 0.8593], ["Al", 0.824, 0.708, 0.7181], ["O", 0.956, 0.7646, 0.5863], ["O", 0.0526, 0.4133, 0.6649], ["Al", 0.4922, 0.7644, 0.6881], ["O", 0.5875, 0.4306, 0.6251], ["Mg", 0.3964, 0.3621, 0.5377], ["O", 0.0025, 0.5071, 0.8898], ["Al", 0.6503, 0.0521, 0.77], ["Mg", 0.089, 0.3263, 0.5161], ["Al", 0.1128, 0.0954, 0.9246], ["Mg", 0.3463, 0.4528, 0.9077], ["Al", 0.2432, 0.122, 0.5328], ["Al", 0.6283, 0.641, 0.5101], ["O", 0.6417, 0.1324, 0.4478], ["O", 0.4871, 0.8426, 0.7469], ["Al", 0.1794, 0.8349, 0.5145], ["O", 0.1934, 0.1874, 0.8881], ["O", 0.5673, 0.175, 0.648], ["Mg", 0.0295, 0.6006, 0.7494], ["O", 0.6797, 0.166, 0.8837], ["O", 0.7198, 0.836, 0.5856], ["Mg", 0.822, 0.7294, 0.6216], ["Al", 0.2456, 0.2118, 0.762], ["O", 0.3697, 0.8276, 0.8417], ["O", 0.5274, 0.7442, 0.5318], ["Al", 0.7265, 0.7722, 0.8608], ["O", 0.2747, 0.0525, 0.7648], ["Mg", 0.2118, 0.2944, 0.6128], ["O", 0.146, 0.2287, 0.8074], ["O", 0.7951, 0.3314, 0.6576], ["O", 0.5214, 0.9994, 0.8088], ["O", 0.013, 0.0864, 0.4655], ["Mg", 0.6094, 0.5369, 0.8435], ["Al", 0.4582, 0.0863, 0.6013], ["O", 0.2131, 0.2654, 0.7123], ["O", 0.2481, 0.4528, 0.85], ["Mg", 0.994, 0.3274, 0.7902], ["O", 0.2426, 0.0496, 0.956], ["Al", 0.7292, 0.4589, 0.5964], ["O", 0.0244, 0.7287, 0.949], ["O", 0.8211, 0.0416, 0.6307], ["Mg", 0.0632, 0.5567, 0.9431], ["Al", 0.0984, 0.5414, 0.8463], ["O", 0.517, 0.2212, 0.952], ["Mg", 0.5438, 0.7927, 0.5906], ["Mg", 0.5369, 0.2914, 0.7685], ["Al", 0.107, 0.7541, 0.5985], ["Al", 0.8884, 0.8663, 0.796], ["O", 0.7255, 0.6387, 0.892], ["O", 0.7249, 0.4929, 0.9537], ["O", 0.5585, 0.2996, 0.523], ["O", 0.7898, 0.3241, 0.5705], ["O", 0.9264, 0.754, 0.7586], ["O", 0.879, 0.8084, 0.8483], ["O", 0.6685, 0.6879, 0.7322], ["Al", 0.7468, 0.9601, 0.6756], ["O", 0.1962, 0.7126, 0.5514], ["O", 0.5073, 0.094, 0.7377], ["O", 0.6927, 0.5219, 0.5436], ["Al", 0.9887, 0.0423, 0.5181], ["O", 0.4662, 0.0226, 0.8999], ["O", 0.4962, 0.9983, 0.4817], ["O", 0.5149, 0.5071, 0.9007], ["O", 0.6947, 0.0232, 0.9595], ["Mg", 0.8756, 0.2231, 0.615], ["Al", 0.8946, 0.4603, 0.6681], ["O", 0.8268, 0.5519, 0.6263], ["Mg", 0.3643, 0.1516, 0.9182], ["Mg", 0.419, 0.8686, 0.5119], ["O", 0.8235, 0.8166, 0.6766], ["O", 0.9596, 0.2726, 0.7328], ["Al", 0.0668, 0.241, 0.6916], ["O", 0.8755, 0.8906, 0.4448], ["Al", 0.2931, 0.6951, 0.7313], ["O", 0.5675, 0.554, 0.4688], ["O", 0.8895, 0.564, 0.71], ["O", 0.584, 0.9197, 0.6719], ["O", 0.9066, 0.3858, 0.9842], ["O", 0.4333, 0.6276, 0.7143], ["O", 0.0455, 0.9897, 0.8907], ["Al", 0.4514, 0.525, 0.6248], ["O", 0.2182, 0.8098, 0.7652], ["Mg", 0.8284, 0.483, 0.8944], ["O", 0.0304, 0.8847, 0.5151], ["O", 0.5983, 0.0671, 0.5708], ["O", 0.2558, 0.2363, 0.4901], ["O", 0.7785, 0.3061, 0.477], ["O", 0.7484, 0.0535, 0.7212], ["Al", 0.6271, 0.0372, 0.9105], ["O", 0.3158, 0.4425, 0.645], ["O", 0.5191, 0.4716, 0.7948], ["O", 0.7302, 0.9057, 0.7836], ["O", 0.3978, 0.5267, 0.5708], ["Al", 0.3089, 0.9128, 0.6389], ["O", 0.3823, 0.8708, 0.9871], ["O", 0.4149, 0.9195, 0.5952], ["O", 0.2305, 0.5157, 0.9533], ["O", 0.3546, 0.3057, 0.7904], ["Mg", 0.5919, 0.1272, 0.512], ["O", 0.163, 0.6142, 0.6202], ["Mg", 0.566, 0.5327, 0.7361], ["O", 0.8423, 0.019, 0.5404], ["O", 0.0846, 0.1534, 0.5433], ["O", 0.3664, 0.0618, 0.6535], ["Al", 0.2575, 0.7465, 0.8162], ["O", 0.1374, 0.7006, 0.8511], ["O", 0.3864, 0.3927, 0.4536], ["Al", 0.1814, 0.5154, 0.6656], ["Al", 0.6184, 0.7867, 0.7738], ["Al", 0.7058, 0.3637, 0.5225], ["Al", 0.486, 0.9228, 0.8573], ["Mg", 0.573, 0.3131, 0.8982], ["Al", 0.3584, 0.4694, 0.8028], ["Al", 0.616, 0.5963, 0.931], ["O", 0.1278, 0.6311, 0.4468], ["Mg", 0.0255, 0.8126, 0.8874], ["Mg", 0.0346, 0.102, 0.8393], ["O", 0.3342, 0.8183, 0.6832], ["O", 0.3032, 0.6117, 0.7872], ["Al", 0.6311, 0.318, 0.6651], ["Mg", 0.1271, 0.9567, 0.7484], ["O", 0.8717, 0.8792, 0.9863], ["O", 0.0093, 0.445, 0.4819], ["O", 0.0546, 0.1961, 0.6345], ["O", 0.3985, 0.2934, 0.8794], ["O", 0.5125, 0.6769, 0.6376], ["O", 0.9072, 0.2266, 0.832], ["Al", 0.2381, 0.559, 0.5718], ["O", 0.9846, 0.9942, 0.7888], ["O", 0.0449, 0.0551, 0.7035], ["O", 0.552, 0.7039, 0.9633], ["O", 0.1711, 0.6059, 0.711], ["O", 0.5848, 0.3676, 0.7147], ["Mg", 0.0297, 0.0151, 0.6437], ["O", 0.3432, 0.186, 0.5737], ["O", 0.2845, 0.7898, 0.4739], ["O", 0.1533, 0.8936, 0.6234], ["O", 0.0281, 0.1879, 0.9586], ["Mg", 0.867, 0.8197, 0.5352], ["Al", 0.2602, 0.2785, 0.8474], ["Al", 0.7521, 0.2397, 0.8409], ["O", 0.6303, 0.7061, 0.8209], ["Al", 0.4145, 0.9775, 0.7673], ["O", 0.7568, 0.7314, 0.4885], ["O", 0.6395, 0.894, 0.8798], ["O", 0.0348, 0.4973, 0.7986], ["Al", 0.7396, 0.9959, 0.5825], ["O", 0.2665, 0.9674, 0.526], ["O", 0.6764, 0.1975, 0.7929], ["O", 0.3834, 0.3775, 0.9876]]}, "structure_after_r2scan": {"lattice_angstrom": [[10.88, 0.0, 0.0], [0.0, 10.88, 0.0], [0.0, 0.0, 31.413]], "sites_fractional": [["Si", 0.9697, 0.9937, 0.427], ["Si", 0.2859, 0.2771, 0.4388], ["Si", 0.0294, 0.5112, 0.4364], ["Si", 0.2249, 0.7286, 0.4294], ["Si", 0.5315, 0.0271, 0.4316], ["Si", 0.7325, 0.2448, 0.4319], ["Si", 0.4851, 0.4877, 0.4307], ["Si", 0.7789, 0.771, 0.4373], ["Si", 0.1339, 0.3716, 0.3927], ["Si", 0.3796, 0.1295, 0.3924], ["Si", 0.1204, 0.8785, 0.3897], ["Si", 0.3731, 0.6259, 0.3889], ["Si", 0.6211, 0.3771, 0.388], ["Si", 0.8672, 0.1344, 0.3861], ["Si", 0.6288, 0.8702, 0.3929], ["Si", 0.8787, 0.6198, 0.3948], ["Si", 0.0046, 0.2535, 0.3468], ["Si", 0.2513, 0.0025, 0.348], ["Si", 0.9972, 0.7476, 0.3472], ["Si", 0.2503, 0.4978, 0.3461], ["Si", 0.4993, 0.25, 0.3455], ["Si", 0.7464, 0.9987, 0.3459], ["Si", 0.501, 0.7515, 0.3473], ["Si", 0.7521, 0.503, 0.3476], ["Si", 0.125, 0.125, 0.303], ["Si", 0.375, 0.375, 0.303], ["Si", 0.125, 0.625, 0.303], ["Si", 0.375, 0.875, 0.303], ["Si", 0.625, 0.125, 0.303], ["Si", 0.875, 0.375, 0.303], ["Si", 0.625, 0.625, 0.303], ["Si", 0.875, 0.875, 0.303], ["Si", 0.0, 0.0, 0.2598], ["Si", 0.25, 0.25, 0.2598], ["Si", 0.0, 0.5, 0.2598], ["Si", 0.25, 0.75, 0.2598], ["Si", 0.5, 0.0, 0.2598], ["Si", 0.75, 0.25, 0.2598], ["Si", 0.5, 0.5, 0.2598], ["Si", 0.75, 0.75, 0.2598], ["Si", 0.125, 0.375, 0.2165], ["Si", 0.375, 0.125, 0.2165], ["Si", 0.125, 0.875, 0.2165], ["Si", 0.375, 0.625, 0.2165], ["Si", 0.625, 0.375, 0.2165], ["Si", 0.875, 0.125, 0.2165], ["Si", 0.625, 0.875, 0.2165], ["Si", 0.875, 0.625, 0.2165], ["Si", 0.0, 0.25, 0.1732], ["Si", 0.25, 0.0, 0.1732], ["Si", 0.0, 0.75, 0.1732], ["Si", 0.25, 0.5, 0.1732], ["Si", 0.5, 0.25, 0.1732], ["Si", 0.75, 0.0, 0.1732], ["Si", 0.5, 0.75, 0.1732], ["Si", 0.75, 0.5, 0.1732], ["Si", 0.125, 0.125, 0.1299], ["Si", 0.375, 0.375, 0.1299], ["Si", 0.125, 0.625, 0.1299], ["Si", 0.375, 0.875, 0.1299], ["Si", 0.625, 0.125, 0.1299], ["Si", 0.875, 0.375, 0.1299], ["Si", 0.625, 0.625, 0.1299], ["Si", 0.875, 0.875, 0.1299], ["Si", 0.0004, 0.0018, 0.0852], ["Si", 0.2517, 0.2468, 0.0864], ["Si", 0.0021, 0.5002, 0.085], ["Si", 0.2458, 0.7504, 0.0856], ["Si", 0.5026, 0.0006, 0.0873], ["Si", 0.7488, 0.2474, 0.0873], ["Si", 0.5023, 0.5003, 0.0857], ["Si", 0.7511, 0.7461, 0.0861], ["Si", 0.1259, 0.3685, 0.0423], ["Si", 0.3797, 0.1238, 0.043], ["Si", 0.1242, 0.8773, 0.0398], ["Si", 0.3728, 0.625, 0.0432], ["Si", 0.6283, 0.3701, 0.0425], ["Si", 0.8678, 0.1238, 0.0427], ["Si", 0.6241, 0.8723, 0.045], ["Si", 0.8775, 0.6261, 0.0397], ["Si", 0.9806, 0.2598, 0.0002], ["Si", 0.2783, 0.9793, 0.9996], ["Si", 0.9754, 0.7802, 0.9954], ["Si", 0.2727, 0.4763, 0.0012], ["Si", 0.4825, 0.2683, 0.999], ["Si", 0.76, 0.9781, 0.0005], ["Si", 0.4804, 0.7698, 0.0022], ["Si", 0.7788, 0.4675, 0.0005], ["O", 0.1854, 0.4033, 0.5588], ["Al", 0.4854, 0.0625, 0.6849], ["Mg", 0.8909, 0.1104, 0.7427], ["O", 0.7044, 0.392, 0.8588], ["Al", 0.8104, 0.706, 0.7178], ["O", 0.9434, 0.7588, 0.5867], ["O", 0.0389, 0.4092, 0.6636], ["Al", 0.4814, 0.7622, 0.6879], ["O", 0.5736, 0.4246, 0.6245], ["Mg", 0.3895, 0.3597, 0.5424], ["O", 0.9962, 0.5125, 0.89], ["Al", 0.6351, 0.054, 0.7691], ["Mg", 0.0831, 0.3243, 0.5146], ["Al", 0.1059, 0.0964, 0.9242], ["Mg", 0.3401, 0.4544, 0.9074], ["Al", 0.2363, 0.1209, 0.5319], ["Al", 0.6205, 0.6395, 0.5093], ["O", 0.6373, 0.1312, 0.4472], ["O", 0.4706, 0.8415, 0.7488], ["Al", 0.1718, 0.833, 0.5151], ["O", 0.1868, 0.191, 0.8886], ["O", 0.5501, 0.1686, 0.648], ["Mg", 0.0191, 0.6053, 0.7495], ["O", 0.6688, 0.1645, 0.8822], ["O", 0.7069, 0.8323, 0.5845], ["Mg", 0.8072, 0.7255, 0.6214], ["Al", 0.2354, 0.2094, 0.7622], ["O", 0.3514, 0.8634, 0.8285], ["O", 0.518, 0.743, 0.53], ["Al", 0.7143, 0.7736, 0.8604], ["O", 0.2604, 0.0495, 0.7665], ["Mg", 0.1944, 0.2898, 0.6123], ["O", 0.1358, 0.2306, 0.8077], ["O", 0.7807, 0.3269, 0.6576], ["O", 0.5172, 0.0117, 0.81], ["O", 0.0062, 0.0829, 0.4663], ["Mg", 0.6008, 0.5361, 0.8428], ["Al", 0.4473, 0.0824, 0.6025], ["O", 0.199, 0.2602, 0.7126], ["O", 0.239, 0.4554, 0.8496], ["Mg", 0.9848, 0.3309, 0.7897], ["O", 0.2349, 0.0493, 0.9559], ["Al", 0.7161, 0.4557, 0.5966], ["O", 0.0195, 0.7322, 0.9483], ["O", 0.8044, 0.0378, 0.6306], ["Mg", 0.0577, 0.5591, 0.9438], ["Al", 0.0916, 0.5457, 0.8463], ["O", 0.5132, 0.2213, 0.9514], ["Mg", 0.5301, 0.787, 0.5893], ["Mg", 0.5243, 0.2869, 0.7674], ["Al", 0.0945, 0.7499, 0.5988], ["Al", 0.8735, 0.8686, 0.7952], ["O", 0.7183, 0.6391, 0.8909], ["O", 0.7199, 0.495, 0.9533], ["O", 0.5481, 0.2996, 0.5227], ["O", 0.7776, 0.3224, 0.5703], ["O", 0.911, 0.7547, 0.7582], ["O", 0.8663, 0.8115, 0.8477], ["O", 0.6543, 0.687, 0.7316], ["Al", 0.7305, 0.9578, 0.6758], ["O", 0.186, 0.7101, 0.5519], ["O", 0.491, 0.0948, 0.739], ["O", 0.6821, 0.5214, 0.5438], ["Al", 0.9809, 0.04, 0.5189], ["O", 0.4545, 0.024, 0.9003], ["O", 0.4874, 0.9986, 0.4801], ["O", 0.5081, 0.5091, 0.9003], ["O", 0.69, 0.0229, 0.9589], ["Mg", 0.8616, 0.2196, 0.6149], ["Al", 0.8809, 0.4556, 0.6689], ["O", 0.8124, 0.5479, 0.6271], ["Mg", 0.3554, 0.1555, 0.9188], ["Mg", 0.411, 0.8673, 0.5097], ["O", 0.8086, 0.8145, 0.6762], ["O", 0.9463, 0.2755, 0.7325], ["Al", 0.0528, 0.2366, 0.6917], ["O", 0.8719, 0.8882, 0.4446], ["Al", 0.2801, 0.695, 0.7286], ["O", 0.563, 0.5505, 0.4681], ["O", 0.878, 0.5624, 0.7102], ["O", 0.5678, 0.9166, 0.6734], ["O", 0.8986, 0.3831, 0.9842], ["O", 0.4209, 0.6249, 0.7134], ["O", 0.0389, 0.9918, 0.8897], ["Al", 0.4399, 0.5225, 0.6261], ["O", 0.1925, 0.8036, 0.7617], ["Mg", 0.8219, 0.4843, 0.8938], ["O", 0.0225, 0.8823, 0.5163], ["O", 0.5854, 0.0638, 0.57], ["O", 0.2487, 0.2331, 0.4884], ["O", 0.77, 0.3062, 0.477], ["O", 0.7334, 0.0538, 0.7204], ["Al", 0.6162, 0.0386, 0.911], ["O", 0.3032, 0.4384, 0.6447], ["O", 0.5093, 0.4709, 0.7944], ["O", 0.7154, 0.9052, 0.7826], ["O", 0.388, 0.5277, 0.572], ["Al", 0.2955, 0.9096, 0.639], ["O", 0.3782, 0.872, 0.9862], ["O", 0.404, 0.9155, 0.5962], ["O", 0.2257, 0.5165, 0.9531], ["O", 0.3429, 0.3077, 0.7901], ["Mg", 0.5782, 0.1279, 0.5118], ["O", 0.1506, 0.61, 0.6203], ["Mg", 0.5534, 0.5299, 0.7353], ["O", 0.8339, 0.0169, 0.5411], ["O", 0.0784, 0.1524, 0.543], ["O", 0.3492, 0.0585, 0.6539], ["Al", 0.2422, 0.753, 0.8127], ["O", 0.1319, 0.706, 0.8509], ["O", 0.3816, 0.3908, 0.4511], ["Al", 0.1683, 0.5098, 0.6653], ["Al", 0.6048, 0.7853, 0.7732], ["Al", 0.6953, 0.3638, 0.5223], ["Al", 0.4767, 0.9319, 0.8562], ["Mg", 0.5657, 0.3138, 0.8976], ["Al", 0.349, 0.4718, 0.8022], ["Al", 0.6106, 0.5974, 0.9305], ["O", 0.1235, 0.628, 0.4459], ["Mg", 0.0142, 0.8154, 0.887], ["Mg", 0.0234, 0.1035, 0.8386], ["O", 0.3215, 0.8121, 0.6825], ["O", 0.2977, 0.617, 0.7879], ["Al", 0.6165, 0.3118, 0.6647], ["Mg", 0.1112, 0.9587, 0.7478], ["O", 0.8687, 0.8815, 0.9855], ["O", 0.0033, 0.4425, 0.4802], ["O", 0.04, 0.1914, 0.6342], ["O", 0.3908, 0.2957, 0.8788], ["O", 0.5042, 0.6738, 0.6377], ["O", 0.8979, 0.2296, 0.8318], ["Al", 0.2282, 0.5568, 0.5723], ["O", 0.9696, 0.9964, 0.7885], ["O", 0.0264, 0.0557, 0.7035], ["O", 0.5462, 0.7072, 0.9618], ["O", 0.16, 0.5993, 0.7107], ["O", 0.5704, 0.3649, 0.7139], ["Mg", 0.0146, 0.0111, 0.6441], ["O", 0.3355, 0.184, 0.5732], ["O", 0.2757, 0.7874, 0.474], ["O", 0.1398, 0.8898, 0.6237], ["O", 0.0206, 0.189, 0.9579], ["Mg", 0.8583, 0.8169, 0.5355], ["Al", 0.2512, 0.2808, 0.8472], ["Al", 0.7423, 0.2398, 0.8399], ["O", 0.6151, 0.7078, 0.8211], ["Al", 0.3957, 0.9671, 0.7754], ["O", 0.7497, 0.7293, 0.4876], ["O", 0.6255, 0.8939, 0.8798], ["O", 0.0255, 0.5018, 0.7989], ["Al", 0.7265, 0.9921, 0.582], ["O", 0.2595, 0.9661, 0.5255], ["O", 0.6709, 0.1999, 0.7911], ["O", 0.3793, 0.3768, 0.9866]]}, "definitions": "The barrier for holes is the channel's valence edge less the insulator's, and that for electrons is the insulator's conduction edge less the channel's. By our own rule, the glass's valence edge passes over one filled level for every 20 anions, which in oxides usually puts it 0.2 to 0.7 eV under the highest, and with nitrogen can put it further. Its conduction edge passes over up to as many empty levels that are spread over fewer than ten atoms.", "run_times": ["r²SCAN and HSE06 on the channel's crystal in our DFT code (8 atoms): 26 s on 16 vCPUs (Intel Xeon).", "melt, quench and vibrations of the glass with PET-MAD, 6 runs (131 atoms): 1,795 to 3,274 s each on 4 vCPUs (AMD EPYC, Intel Xeon).", "r²SCAN relaxation of the glass in our DFT code, 6 runs (131 atoms): 74 to 202 s each on 16 vCPUs (AMD EPYC, Intel Xeon).", "levels of the glass in our DFT code, once with HSE06 and twice with dielectric-dependent PBE0, 6 runs (131 atoms): 227 to 406 s each on 16 vCPUs (AMD EPYC).", "melt and quench of the insulator on the channel with PET-MAD, 10 runs (242 atoms): 695 to 1,437 s each on 16 vCPUs (AMD EPYC, Intel Xeon).", "r²SCAN relaxation of the stack in our DFT code, 10 runs (242 atoms): 74 to 176 s each on 16 vCPUs (AMD EPYC)."]}